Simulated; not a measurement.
{"material": "amorphous Si₈₃Al₁₇ oxynitride with 56% N", "family": "silicate glasses and oxynitrides", "design": {"base": "Si", "second": "Al", "second_percent": 17, "third": null, "third_percent": 0, "fourth": null, "fourth_percent": 0, "nitrogen": 56}, "nominal_atomic_percent": {"Al": 6.81, "N": 33.56, "O": 26.37, "Si": 33.25}, "method": "One cell of this glass, which learned potentials quenched from the melt and DFT then relaxed. One cell's values scatter about the glass's. Springs kept the hot anions from pairing. So fast a quench leaves more disorder than a real glass has, and the composition may really crystallise or unmix. VASP then calculated the cells in r²SCAN+rVV10 at one k-point, without spin. A cell counts as relaxed if no force is over 0.15 eV/Å. A learned potential proposes how the ions follow a strain or a field, and directions in which it slides are pinned. That can leave one cell's modulus a fifth too high. The moduli are Voigt's averages, an upper bound. Neighbours are counted within 1.32 times the cation's usual distance to its three nearest anions, and their means are over the cations. The mean bond length averages each kind of bond's median. The formation energy is from the elements' crystals and molecules, whose runs had their own cutoff and k-meshes, with no correction. The electrons' responses are plain r²SCAN's. The spectrum is of independent electrons on a finer mesh, with the empty bands raised by HSE06's shift. Tauc's line is fitted where α is 30,000 to 200,000 per cm, and no gap is given where it ends well below the cells' lowest transitions. The index is at 633 nm, from ε∞ in a finite field, with that spectrum's dispersion.", "check_against_measurements": {"summary": "Against measurements on dense films and bulk glasses of oxides and oxynitrides, this method's mean error, and its root-mean-square error in a change, were: density 1% low and 5% (45 cases); Young's modulus 18% low and 21% (29 cases); index 1% high and 3% (34 cases); dielectric constant κ 3% low and 37% (76 cases); Tauc gap 13% low and 23% (31 cases, and 1 with no value). Over amorphous materials of all sorts, they were 1% high and 2% for 50 bond lengths, and 1% high and 13% for 53 coordination numbers. No formation energy or thermal conductivity was compared.", "properties": {"density": {"bar": "met", "least_change_taken_as_resolved": "12%"}, "Young's modulus": {"bar": "missed, with an error in a change of 21% (23% among films), against a bar of 11% and 64% for predicting no change", "least_change_taken_as_resolved": "26%"}, "refractive index": {"bar": "missed, with an error in a change of 4.1% among films, against a bar of 3.5% and 19% for predicting no change", "least_change_taken_as_resolved": "7%"}, "dielectric constant κ": {"bar": "missed, with an error in a change of 37% (45% among films), against a bar of 15% and 90% for predicting no change", "least_change_taken_as_resolved": "45%"}, "Tauc gap": {"bar": "missed, with an error in a change of 23%, against a bar of 9% and 39% for predicting no change", "least_change_taken_as_resolved": "26%"}, "mean bond length": {"bar": "missed, with an error in a change of 2.7% among films, against a bar of 2% and 22% for predicting no change", "least_change_taken_as_resolved": "4%"}, "mean coordination number": {"bar": "missed, with an error in a change of 13% (15% among films), against a bar of 10% and 69% for predicting no change", "least_change_taken_as_resolved": "17%"}}}, "atoms_in_the_cell": {"Al": 6, "N": 34, "O": 26, "Si": 34}, "density_g_per_cm3": 3.074, "youngs_modulus_gpa": 223.751, "mean_coordination": 4.15, "mean_bond_length_angstrom": 1.737, "formation_energy_ev_per_atom": -1.844, "static_dielectric_constant": 8.423, "refractive_index": 1.878, "tauc_gap_ev": 5.219, "bulk_modulus_gpa": 148.08, "shear_modulus_gpa": 89.632, "electronic_dielectric_constant": 3.451, "hse06_gap_between_levels_at_gamma_ev": 4.803, "failures": [], "structure_from_the_learned_potential": {"cubic_cell_side_angstrom": 10.284, "positions_angstrom": {"Al": [[2.983, 2.366, 10.212], [4.897, 5.369, 4.014], [4.466, 0.351, 4.473], [8.929, 1.161, 3.123], [8.906, 6.903, 2.077], [2.598, 0.304, 1.813]], "N": [[8.642, 5.428, 3.197], [6.383, 4.519, 8.43], [5.239, 2.812, 2.571], [2.518, 3.154, 1.652], [9.285, 7.625, 8.54], [4.679, 4.498, 0.393], [8.214, 0.416, 6.801], [10.222, 3.584, 1.444], [9.645, 4.823, 5.863], [5.177, 9.574, 2.85], [1.683, 9.073, 7.943], [2.631, 8.794, 2.035], [2.115, 4.464, 6.72], [7.725, 2.093, 9.219], [4.645, 7.153, 1.118], [3.552, 4.082, 4.295], [0.263, 7.63, 2.659], [1.012, 0.466, 5.725], [1.787, 7.863, 5.403], [7.103, 5.939, 5.883], [3.026, 1.294, 3.573], [4.085, 7.067, 3.85], [3.602, 9.523, 5.608], [1.509, 1.02, 0.329], [7.979, 10.03, 3.752], [7.423, 4.087, 0.844], [0.913, 6.198, 8.639], [7.78, 9.909, 9.327], [2.131, 6.0, 1.132], [7.978, 2.742, 3.099], [8.981, 4.529, 8.675], [5.608, 0.838, 7.694], [7.3, 7.937, 2.005], [3.598, 5.727, 8.885]], "O": [[5.885, 5.338, 2.625], [4.75, 4.454, 6.741], [7.642, 3.298, 6.633], [10.146, 2.626, 7.072], [6.105, 3.964, 4.85], [1.785, 3.886, 9.645], [9.144, 1.518, 4.964], [5.526, 9.256, 0.225], [6.441, 8.306, 4.805], [1.14, 3.024, 4.666], [6.773, 0.945, 1.27], [9.226, 1.072, 1.186], [4.665, 7.144, 6.345], [0.039, 0.657, 8.311], [0.528, 1.19, 2.919], [4.024, 0.976, 0.885], [3.661, 2.147, 6.27], [9.404, 6.148, 0.539], [9.394, 7.257, 4.95], [0.977, 8.341, 0.016], [6.862, 8.279, 7.383], [4.126, 2.922, 8.815], [6.955, 7.245, 9.706], [6.172, 1.327, 4.758], [2.846, 1.052, 8.543], [1.196, 5.629, 4.252]], "Si": [[6.284, 7.424, 6.166], [3.494, 3.763, 5.948], [1.44, 7.661, 1.455], [6.842, 8.884, 3.329], [7.595, 3.805, 9.428], [9.111, 3.835, 7.105], [4.806, 4.479, 8.939], [6.452, 2.753, 3.805], [5.38, 0.16, 1.274], [1.454, 0.264, 8.928], [0.631, 7.183, 4.288], [3.567, 7.811, 5.284], [3.545, 2.941, 3.017], [1.471, 4.383, 1.032], [2.101, 5.079, 8.358], [0.951, 4.498, 5.387], [7.766, 8.32, 8.733], [7.183, 0.794, 8.124], [4.083, 8.056, 2.488], [6.174, 7.809, 0.703], [9.878, 1.063, 6.698], [6.445, 4.441, 6.587], [8.603, 5.806, 4.897], [8.607, 4.051, 2.179], [7.945, 0.902, 0.127], [1.435, 1.474, 4.378], [3.724, 5.945, 0.368], [5.849, 4.155, 1.55], [0.405, 1.913, 1.321], [4.211, 1.593, 7.736], [7.761, 0.615, 5.198], [1.959, 9.389, 6.213], [0.713, 7.892, 8.712], [9.562, 6.023, 9.212]]}}, "structure_relaxed_by_dft": {"cubic_cell_side_angstrom": 10.276, "positions_angstrom": {"Al": [[2.977, 2.35, 10.192], [4.892, 5.365, 4.019], [4.472, 0.35, 4.477], [8.929, 1.167, 3.127], [8.899, 6.904, 2.076], [2.589, 0.308, 1.82]], "N": [[8.632, 5.432, 3.195], [6.385, 4.52, 8.418], [5.236, 2.814, 2.571], [2.512, 3.144, 1.644], [9.276, 7.623, 8.534], [4.682, 4.506, 0.381], [8.214, 0.416, 6.801], [10.215, 3.588, 1.449], [9.638, 4.822, 5.855], [5.172, 9.567, 2.852], [1.694, 9.063, 7.94], [2.631, 8.789, 2.026], [2.109, 4.458, 6.712], [7.703, 2.089, 9.22], [4.644, 7.149, 1.116], [3.55, 4.076, 4.296], [0.261, 7.637, 2.657], [1.022, 0.465, 5.726], [1.785, 7.854, 5.401], [7.105, 5.941, 5.884], [3.023, 1.286, 3.572], [4.082, 7.057, 3.849], [3.613, 9.507, 5.609], [1.503, 1.005, 0.334], [7.978, 10.024, 3.748], [7.416, 4.09, 0.841], [0.906, 6.192, 8.626], [7.774, 9.898, 9.326], [2.127, 6.004, 1.121], [7.977, 2.749, 3.105], [8.98, 4.52, 8.672], [5.599, 0.814, 7.679], [7.296, 7.936, 1.998], [3.591, 5.724, 8.867]], "O": [[5.883, 5.334, 2.631], [4.745, 4.426, 6.755], [7.64, 3.292, 6.625], [10.152, 2.624, 7.069], [6.095, 3.972, 4.853], [1.785, 3.879, 9.631], [9.154, 1.512, 4.958], [5.521, 9.252, 0.222], [6.442, 8.312, 4.806], [1.138, 3.026, 4.649], [6.76, 0.948, 1.273], [9.213, 1.079, 1.195], [4.667, 7.119, 6.336], [0.041, 0.65, 8.308], [0.53, 1.196, 2.919], [4.015, 0.979, 0.889], [3.644, 2.133, 6.27], [9.394, 6.146, 0.542], [9.381, 7.266, 4.948], [0.978, 8.349, 0.008], [6.852, 8.284, 7.377], [4.133, 2.911, 8.811], [6.947, 7.232, 9.692], [6.173, 1.329, 4.76], [2.843, 1.053, 8.554], [1.193, 5.629, 4.236]], "Si": [[6.284, 7.419, 6.16], [3.484, 3.752, 5.947], [1.437, 7.661, 1.45], [6.84, 8.882, 3.324], [7.59, 3.801, 9.421], [9.11, 3.831, 7.099], [4.801, 4.48, 8.91], [6.45, 2.762, 3.805], [5.371, 0.157, 1.278], [1.451, 0.246, 8.935], [0.628, 7.187, 4.285], [3.566, 7.798, 5.283], [3.543, 2.938, 3.014], [1.468, 4.385, 1.031], [2.096, 5.077, 8.348], [0.951, 4.498, 5.375], [7.758, 8.313, 8.726], [7.174, 0.789, 8.12], [4.075, 8.045, 2.486], [6.169, 7.803, 0.697], [9.876, 1.06, 6.691], [6.444, 4.438, 6.586], [8.597, 5.808, 4.891], [8.596, 4.056, 2.175], [7.933, 0.899, 0.132], [1.437, 1.473, 4.381], [3.724, 5.95, 0.355], [5.841, 4.16, 1.544], [0.408, 1.918, 1.316], [4.208, 1.581, 7.733], [7.762, 0.612, 5.198], [1.969, 9.379, 6.212], [0.711, 7.884, 8.696], [9.548, 6.02, 9.205]]}}, "run_times": ["melt and quench on the learned potential PET-MAD-S 1.6 (with VASP's single points, to correct its pressure), 6 runs (97 to 102 atoms): 4,495 to 7,331 s each on 4 vCPUs (AMD EPYC, Intel Xeon).", "r²SCAN+rVV10 relaxation in VASP, 6 runs (97 to 102 atoms): 162 to 518 s each on 16 vCPUs (AMD EPYC, Intel Xeon).", "r²SCAN response to a field in VASP, 4 runs (100 to 102 atoms): 447 to 640 s each on 16 vCPUs (AMD EPYC, Intel Xeon).", "r²SCAN+rVV10 force constants in VASP, 4 runs (100 to 102 atoms): 309 to 667 s each on 16 vCPUs (AMD EPYC, Intel Xeon).", "r²SCAN+rVV10 elastic constants in VASP, 6 runs (97 to 102 atoms): 384 to 663 s each on 16 vCPUs (AMD EPYC, Intel Xeon).", "HSE06 levels in VASP, 4 runs (100 to 102 atoms): 64 to 114 s each on 16 vCPUs (AMD EPYC).", "r²SCAN optical spectrum in VASP, 4 runs (100 to 102 atoms): 347 to 605 s each on 16 vCPUs (AMD EPYC, Intel Xeon)."]}